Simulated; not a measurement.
{"formula": "GaTe", "space_group": "C2/m", "property": "point defect", "of": {"defect": "Br on Te's site", "site": ["Te", "4i", 0.0409, 0, 0.3253]}, "method": {"name": "r²SCAN+rVV10 supercell at one k-point, searched from several starting structures in PBEsol, corrected for its size, and set against HSE06's band edges", "program": "VASP 6.6.1, with our DFT code for the band edges and the permittivity, and pydefect 0.10.1 for the correction", "known_error": "Twenty donors' levels were 0.15 eV from measured ones on average, but the seven deeper than 0.1 eV were 0.4 off and the worst 1.4; formation energies were 0.5 eV off for Schottky and Frenkel pairs, nearly all in halides, and a like calculation of neutral oxygen vacancies was 0.8 eV off."}, "notes": ["Br₂ is taken as no richer than at 1000 K and 1 bar, and all else is at 0 K.", "Only the nearest neighbours are listed, so longer bonds may be left out.", "The remaining notes are on the crystal's structure and ground state.", "The gap in r²SCAN+rVV10 is typically 20 to 30% too narrow, by our tests."], "structure": {"cell": {"a": 17.595, "b": 4.084, "c": 10.543, "beta": 105.3}, "sites": [["Ga", "4i", 0.0629, 0, 0.0824], ["Ga", "4i", 0.2604, 0, 0.6986], ["Ga", "4i", 0.3623, 0, 0.583], ["Te", "4i", 0.0409, 0, 0.3253], ["Te", "4i", 0.3395, 0, 0.3249], ["Te", "4i", 0.345, 0, 0.9482]], "relaxed_in": "r²SCAN+rVV10", "starting_structure": "a measured one from the Crystallography Open Database"}, "values": {"host_band_gap_eV": 1.68, "stable_charges": [1, -1], "transition_levels": [{"charges": "+1/-1", "above_valence_band_eV": 1.04, "below_conduction_band_eV": 0.64}], "formation_energy_with_fermi_level_at_valence_band_top_eV": {"+1": 0.16, "0": 1.38, "-1": 2.23}, "formation_energy_with_fermi_level_in_mid_gap_eV": 1.0, "growth_for_these_energies": {"favours_the_defect": "most", "chemical_potentials_from_elements_at_0_K_eV": {"Br": -1.31, "Te": -0.83}, "in_equilibrium_with": ["elemental Ga", "solid Ga₃Te₃Br from the Materials Project"]}, "capture_of_a_carrier": {"charge_before": -1, "captures": "hole", "zero_phonon_line_eV": 0.85, "relaxation_energy_eV": 0.63, "mean_phonon_energy_meV": 8, "huang_rhys_factor": 76.0, "classical_barrier_to_nonradiative_capture_eV": 0.02, "emission_peak_if_radiative_eV": null, "emission_width_at_300_K_eV": null}}, "ground_state": {"method": "r²SCAN+rVV10", "program": "our DFT code", "energy_above_hull_meV_per_atom": 0, "magnetic_order": "none"}, "notes_on_the_results": {"notes": ["Charges from +1 to −1 were calculated, in a supercell of 48 atoms whose images lie 10.7 Å apart. There, at one mean-value k-point, away from Γ, VASP relaxed twelve defect structures with PBEsol, and then, with r²SCAN+rVV10, the best at each charge that the defect held. A relaxation stops, often at its first step in the second functional, once it is predicted to gain under 4 meV more in the first or 8 meV in the second, and that gain is counted. One that runs out of steps may have up to 50 meV left. The size correction (after Kumagai and Oba) uses a static permittivity of 7.7 to 12.3 by axis. Of three sites it is on the one that is lowest at a charge of +1, by 0.01 and 0.07 eV in PBEsol. Its other charges were started only there, and on another site its levels may differ.", "Aligned by the mean electrostatic potential, HSE06's valence-band top lies 0.16 eV below r²SCAN+rVV10's, and its conduction-band bottom 0.24 eV above r²SCAN+rVV10's, whose gap is 1.28 eV with the supercell's settings. These values leave out spin–orbit coupling, which narrows the ground state's gap by 0.05 eV. Unless it is said below, a deep level stays put while those edges move, so its depth changes by that edge's shift.", "The level (+1/−1) takes more than one electron at once (negative U), and there the charge 0 lies 0.18 eV higher.", "At a charge of +1, it has 3 Ga at 2.64 to 2.81 Å, where Te had 3 Ga at 2.68 Å, and lies 0.4 Å off the site. At a charge of −1, it has 2 Ga at 2.47 to 2.92 Å, where Te had 3 Ga at 2.68 Å (of which 1 Ga is now 3.32 Å away), and lies 1.0 Å off the site, and one Ga atom has moved 0.8 Å off its site.", "At a charge of −1 the defect can capture a hole from the valence-band top, which frees 0.85 eV. The atoms then move, by 16.2 amu^½ Å in mass-weighted distance, and give 0.63 eV to phonons, so the emission peaks at 0.22 eV. Of that relaxation, 0.02 eV is the correction for the cell's size, mostly for the ions' polarisation beyond it. The motion and its forces are only those within the cell. By the forces that set off that motion, the phonons' mean energy is 8 meV, and so the Huang–Rhys factor is 76. That makes the band 0.17 eV wide at half its height in the cold, and 0.43 eV at 300 K. The two states' parabolas cross 0.02 eV up, which is the classical barrier to capture without light. Any error in HSE06's gap passes into these energies. This capture is at the level (0/−1), 0.85 eV above the valence-band top and 0.83 eV below the conduction-band bottom. That isn't among the levels above, since the state at a charge of 0 misses being stable by 0.18 eV where it comes nearest. In that state, with one unpaired electron and 39% of the atoms' spin on one Ga, it has 3 Ga at 2.61 to 3.07 Å, where Te had 3 Ga at 2.68 Å, and lies 0.5 Å off the site. Stiff modes rule the phonons' mean energy, so the Huang–Rhys factor is a lower bound. By these energies so much of what the capture frees goes to phonons that it would hardly give light, so its peak and width are only for information. In our tests in GaN, this method's emission peaks were 0.15 to 0.9 eV too low."]}, "run_times": {"this_property": ["Our DFT code, r²SCAN single point, 2 runs (12 atoms): 7 s (36 k-points) and 12 s (120 k-points) on 4 vCPUs (AMD EPYC).", "Our DFT code, r²SCAN single point with band energies (12 atoms, 36 k-points, bands at 63 k-points): 13 s on 16 vCPUs (AMD EPYC).", "Our DFT code, r²SCAN single point with band energies, 4 runs (12 atoms): from 7 s (36 k-points, bands at 11 k-points) to 15 s (60 k-points, bands at 4 k-points) on 4 vCPUs (AMD EPYC), summing to 44 s.", "Our DFT code, HSE06 single point with band energies (12 atoms, 60 k-points, bands at 5 k-points): 2.7 min on 32 vCPUs (AMD EPYC).", "Our DFT code, r²SCAN DFPT Γ-point phonons, permittivity and Born charges with their ground state (12 atoms, 60 k-points, further k-points of its own for the field's response): 3.0 min on 16 vCPUs (AMD EPYC).", "pydefect, finite-size charge corrections, 12 runs: 2 to 4 s each on 4 vCPUs, summing to 31 s.", "Its runs, timed or not, include those on the perfect crystal, and any on an element, but not those behind its hull of competing phases."]}}